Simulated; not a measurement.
{"defect": "C in place of Si (an antisite)", "passivant": "H", "place": "2.3 Å into the 4H-SiC from interface 1, 4H-SiC(11-20) under nitrided SiO₂", "stack": "nitrided SiO₂ on 4H-SiC(11-20)", "series": ["H beside an impurity on one Si site of 4H-SiC (at Si141) in a stack of nitrided SiO₂ on 4H-SiC(11-20), by the impurity", "H beside C on the Si site of 4H-SiC in a stack of nitrided SiO₂ on 4H-SiC(11-20), by its depth at interface 1, 4H-SiC(11-20) under nitrided SiO₂"], "model": "The clean cell has 251 atoms and is 10.7 × 10.1 Å in the plane. It repeats 15 Å of 4H-SiC and 12 Å of amorphous SiO₂, with no vacuum. In the plane the 4H-SiC has r²SCAN's lattice constant (a = 3.078 Å). The film is one small, fully bonded network of about 2.3 g/cm³, which stands in for the glass. Each face has seven Si–O and one C–Si bonds to the film, with six threefold N atoms in place of C. The cell is one of 48 networks that were annealed by switching bonds under a model of springs, with four H atoms on chosen sorts of site. The learned potential PET-MAD relaxed the lowest, and r²SCAN chose among eight for a low energy, a clean gap, a small field in the channel and a usual density. The cell was aged until 47 anneals and pushes with PET-MAD proposed nothing that r²SCAN put 0.01 eV lower. r²SCAN then relaxed its atoms and its period. A real interface has many local structures, and this is only one.", "method": "Plane-wave PAW DFT in our DFT code, with waves that fade out about a cutoff of 510 eV and end at 561, the one k-point (¼, ¼, ¼) and 0.01 eV of Gaussian smearing. The meta-GGA r²SCAN and the screened hybrid HSE06 each relaxed all the atoms, at a fixed lattice. The learned potential PET-MAD, which knows no charge, relaxed 54 starts of the bare defect and 90 with the passivant, and proposed their forms. Rough neutral single points, and then the relaxed states' orbitals, suggested which charges could be stable with the Fermi level between about -1.6 and 4.7 eV on HSE06's scale below. No charge past ±4 was tried, nor past ±2 in a cell that differs from the clean one only by an O atom or an added H. r²SCAN relaxed the likeliest forms, and any that were built by rule, with the charge +4, +3, +2, +1, 0, −1 or −2 when bare and +3, +2, +1, 0, −1, −2 or −3 with the passivant. In each charge that the bare defect or the passivated one held, it also relaxed any new form among the lowest two that another learned potential found from those forms and 32 or more distortions. For the bare and the passivated defect that search had two rounds, whose starts and forms are counted together, repeats included. The second had more and other distortions, and handed up to twice as many forms to r²SCAN. HSE06 relaxed the lowest of them, and further starts. Each charge's lowest state was then solved again with a free spin and a search for lower electronic states. A charge counts only if it stays at the defect, and its periodic images are removed by this study's own solution of Komsa and Pasquarello's model for layered dielectrics. The single points are only of the charges that HSE06 holds. So small a cell can't show a shallow level. A layer's band edges are calculated apart, in the same functional on a k-mesh, and lined up by the potential at its inner atoms. They are the bulk material's, and lack a thin layer's confinement, though a monolayer's are those of the lone sheet. A crystal's have r²SCAN's shift from spin–orbit coupling, which nothing else has, and a glass's lie in the tails of its bands. No energy has vibrations or temperature.", "known_errors": "Against 10 measured activation energies of H₂'s reaction with dangling bonds and of the H's loss, with zero-point terms, HSE06 was 0.35 eV off on average (16% of their size). That missed our marks, but beat predicting no change between like cases. The others' mean misses were: HISS 0.36 eV (17%), r²SCAN 0.39 eV (18%). At the Si and Ge of a channel, its barriers counted from H₂ in the gas were on average 0.33 eV too low (21%), and its energies to free an H atom 0.48 eV too high (18%). Some of the measured barriers count from H₂ dissolved in the oxide, which could move that first error by 0.1 eV (6%) either way. Those are all in Si, SiGe, SiC or SiO₂, and no other material's, passivant's or step's energy was checked. r²SCAN's anharmonic X–H stretches were on average 2.6% from 12 measured ones, some of them on free surfaces. That failed our check, as it did no better between like cases than predicting no change. Against 10 measured levels of dangling bonds at Si and SiC under SiO₂, HSE06 was 0.58 eV off on average (28% of the gap). That failed our check, as it did no better between like cases than predicting no change. On Si its +1/0 levels were on average 0.31 eV too low (28%), and its 0/−1 levels 0.13 eV too high (12%). On SiC those of a C adatom over a second-layer C, which may not be the measured centre, were 2.01 eV too high (62%). On the hollow site, which was tried afterwards, its +1/0 level was 0.43 eV too low (13%), and its 0/−1 level 0.92 eV too high (28%). Against 46 measured levels of main-group defects in bulk crystals, placed in the middle of such stacks' channels, HSE06 gave a value for 43, and was 0.13 eV off on average (7% of the gap). That missed our marks, but beat predicting no change between like cases. Against 24 measured levels of transition metals placed likewise, HSE06 was 0.18 eV off on average (13% of the gap). That passed our check. Against 9 measured levels in insulators, which are less surely assigned, HSE06 gave a value for 7, and was 0.54 eV off on average (8% of the insulator's calculated gap), mostly too low. That missed our marks, but beat predicting no change between like cases. Against 36 measured valence offsets at insulators, HSE06 was 0.73 eV off on average (36% of their size), mostly too low. That missed our marks, but beat predicting no change between like cases. HSE06's isotropic hyperfine couplings were a median of 22% from 9 measured ones. That missed our marks, but beat predicting no change between like cases. A 4×4 k-mesh moved r²SCAN's formation energies of seven defects by up to 0.03 eV (about 1%) in a stack on Si that is 12 Å wide, and a Si vacancy's by 0.18 eV (about 5%) in one of 11 Å. The search for forms had one round unless the method says two, and it can miss a lower one, above all in a glass. After one round, a harder search put some charge over 0.1 eV lower in r²SCAN in 18 of 70 random defects, by 0.55 eV on average (19% of those formation energies) and up to 1.3. After two, a third round did so in 8 of 50 others, by 0.47 eV on average (23% of those formation energies) and up to 1.0. A state with fewer than two unpaired electrons had our DFT code's light search for lower electronic states, and its standard one lowered none of 180 such states. In 139 defects, VASP's r²SCAN levels on the same structures differed by 0.02 eV on average (0.8% of the first layer's HSE06 gap). In 73 cases drawn at random, a wider search from another seed found a passivated form over 0.1 eV lower in r²SCAN for 21, by up to 3.44 eV (74% of its binding energy). In 69 cases, VASP's r²SCAN binding energy on the same structures differed by 0.03 eV on average (0.5%).", "notes": ["In HSE06's charge +1 and 0 the passivant isn't bonded to C252, as it is in the rest. A level between the two sorts moves the passivant, which may have a barrier.", "The lone interstitial: In HSE06's charge +1 it brings the new bond C82–H252. In HSE06's charge −1 it brings the new bonds Si69–H252, Si83–H252, Si95–H252 and Si101–H252.", "Bare: At a level outside the gap of 4H-SiC, one of the two charges would in time give its carrier to those bands. It stays at the defect here, since this thin cell's gap is wider or its own atoms hold it."], "conventions": "Edges, levels and orbitals count from each functional's own valence edge of 4H-SiC, where that layer comes nearest to the bare defect, though a lone interstitial inside that layer counts from the edge at its own place. A built-in field makes that edge vary with depth, which moves any energy that changes the charge. A binding energy is what it takes to remove the passivant, and a reaction energy is negative where passivation gives energy off. An energy at an edge or at mid-gap has the Fermi level there in 4H-SiC, and each defect in its lowest held charge. Atoms keep their numbers in the clean stack, added ones follow those, and z runs across the layers. Each near atom is at its periodic image nearest the defect, so a bond may cross the cell's edge. An IAO charge is an atom's charge in our DFT code's intrinsic atomic orbitals.", "band_edges_eV": {"HSE06": {"4H-SiC": {"valence": 0.0, "conduction": 3.13}, "amorphous SiO₂": {"valence": -2.53, "conduction": 4.94}}, "HISS": {"4H-SiC": {"valence": 0.0, "conduction": 3.67}, "amorphous SiO₂": {"valence": -2.92, "conduction": 5.62}}, "TASK": {"4H-SiC": {"valence": 0.0, "conduction": 2.96}, "amorphous SiO₂": {"valence": -2.37, "conduction": 6.13}}, "r²SCAN": {"4H-SiC": {"valence": 0.0, "conduction": 2.6}, "amorphous SiO₂": {"valence": -2.12, "conduction": 4.24}}, "G₀W₀ from HSE06, in the bulk crystal, on HSE06's scale, with no like correction to the defect's levels": {"known_error": "G₀W₀'s edges aren't shown to be better than the hybrids'. It has no vertex terms or vibrations, its gap of Si is 1.41 eV, or 26% over the 1.12 measured at room temperature, and a start from r²SCAN made seven crystals' gaps 6 to 15% narrower.", "4H-SiC": {"valence": -0.68, "conduction": 3.01}}}, "binding_energy_eV": {"against a free H atom": {"with both in charge +1": {"HSE06": 4.38, "HISS": 4.37, "r²SCAN": 4.37}, "with both in charge 0": {"HSE06": 2.37, "HISS": 2.49, "r²SCAN": 2.56}, "with both in charge −1": {"HSE06": 3.29, "HISS": 3.35, "r²SCAN": 3.26}, "at the valence edge": {"HSE06": 4.08, "HISS": 4.37, "r²SCAN": 3.88}, "at mid-gap": {"HSE06": 2.51, "HISS": 2.55, "r²SCAN": 2.58}, "at the conduction edge": {"HSE06": 2.98, "HISS": 3.23, "r²SCAN": 3.06}}, "against interstitial H, as found at one place 6.8 Å into the 4H-SiC": {"at the valence edge, where HSE06 gives that the charge +1": {"HSE06": 2.44, "r²SCAN": 2.6}, "at mid-gap, where HSE06 gives that the charge +1": {"HSE06": 2.44, "r²SCAN": 2.6}, "at the conduction edge, where HSE06 gives that the charge −1": {"HSE06": 1.81, "r²SCAN": 1.95}}}, "reaction_energy_at_mid-gap_eV": {"exchanging atoms with H₂ molecules": {"HSE06": -0.25, "HISS": -0.28, "r²SCAN": -0.25}}, "effect on the gap of 4H-SiC": {"bare, it is neutral across the gap; with the passivant, it has a deep level in the gap": ["HSE06", "r²SCAN"], "bare, it has a deep level in the gap; with the passivant, it has a deep level in the gap": ["HISS", "TASK"]}, "lowest_held_charges_as_the_Fermi_level_rises_through_that_gap": {"bare": {"HSE06": ["0"], "HISS": ["+1", "0"], "TASK": ["0", "−1"], "r²SCAN": ["0"]}, "passivated": {"HSE06": ["+1", "0", "−1"], "HISS": ["+1", "0", "−1"], "TASK": ["+1", "0", "−1"], "r²SCAN": ["+1", "0", "−1"]}}, "charge_transition_levels_eV": {"bare": {"+1/0": {"HSE06": -0.3, "HISS": 0.02, "TASK": -0.5, "r²SCAN": -0.49}, "0/−1, which are never the lowest together in HSE06": {"HSE06": 3.45, "HISS": 3.8, "TASK": 2.85, "r²SCAN": 2.8}, "0/−2": {"HSE06": 3.4, "HISS": 3.83, "TASK": 2.96, "r²SCAN": 2.9}, "−1/−2, which are never the lowest together in HSE06": {"HSE06": 3.36, "HISS": 3.86, "TASK": 3.07, "r²SCAN": 3.0}}, "passivated": {"+1/0": {"HSE06": 1.71, "HISS": 1.89, "TASK": 1.45, "r²SCAN": 1.32}, "0/−1": {"HSE06": 2.53, "HISS": 2.93, "TASK": 2.22, "r²SCAN": 2.11}}}, "agreement_of_the_functionals": {"spread_of_the_binding_energy_at_mid-gap": "0.07 eV, or 3% of HSE06's binding energy", "all_give_the_reaction_with_the_elements_one_sign": true}, "bare_at_mid-gap_in_HSE06": [{"charge": "0", "net_spin_moment_mu_B": 0, "atoms": [{"atom": "C252", "bonds_angstrom": {"N152": 1.549, "C120": 1.624, "C132": 1.657, "C142": 1.698}, "bond_angles_degrees": [104.0, 108.0, 110.4, 111.1, 111.6, 111.7], "iao_charge": 0.19}], "new_bonds_angstrom": {"C120–C252": 1.62, "C132–C252": 1.66, "C142–C252": 1.7, "N152–C252": 1.55}, "largest_move_of_a_host_atom_angstrom": {"within 5 Å": 0.26, "beyond": 0.12}, "included_correction_for_periodic_images_eV": 0.0}], "passivated_in_HSE06": [{"charge": "+1", "net_spin_moment_mu_B": 0, "atoms": [{"atom": "C252", "bonds_angstrom": {"C120": 1.516, "C132": 1.52, "C142": 1.535}, "bond_angles_degrees": [119.1, 119.3, 119.3], "iao_charge": 0.22}, {"atom": "H253", "bonds_angstrom": {"N152": 1.011}, "iao_charge": 0.31}], "new_bonds_angstrom": {"C120–C252": 1.52, "C132–C252": 1.52, "C142–C252": 1.54, "N152–H253": 1.01}, "largest_move_of_a_host_atom_angstrom": {"within 5 Å": 0.37, "beyond": 0.12}, "localised_orbitals": [{"eV": 2.03, "spin": "both", "filling": 0.0, "share_on_the_near_atoms": 0.78, "largest_shares": {"C252": 0.36, "C120": 0.06, "C132": 0.06, "C142": 0.06}}], "included_correction_for_periodic_images_eV": 0.05, "near_atoms_angstrom": {"C252": [-0.3, 0.18, -1.11], "H253": [0.4, -0.26, 1.44], "N152": [1.1, -0.74, 0.89], "C132": [-1.61, -0.5, -0.76], "C142": [-0.12, 1.67, -0.81], "C120": [0.65, -0.5, -2.08], "Si151": [0.92, -2.48, 0.86], "Si159": [2.67, 0.0, 0.83], "Si153": [-2.7, 0.06, 0.73], "Si155": [-1.04, 2.59, 0.64], "O198": [-0.01, 2.23, 1.82], "O222": [-2.06, -0.46, 2.13], "Si143": [1.69, 2.42, -0.67], "Si127": [2.55, 0.04, -2.2], "Si119": [0.74, -2.48, -2.19], "Si123": [-1.01, 2.54, -2.32], "Si121": [-2.76, 0.05, -2.3], "O243": [0.09, -2.98, 2.15], "Si109": [-0.14, 0.05, -3.81]}}, {"charge": "0", "net_spin_moment_mu_B": 1, "atoms": [{"atom": "C252", "bonds_angstrom": {"C132": 1.556, "C120": 1.561, "C142": 1.577}, "bond_angles_degrees": [119.2, 119.4, 120.3], "iao_charge": -0.02}, {"atom": "H253", "bonds_angstrom": {"N152": 1.007}, "iao_charge": 0.31}], "new_bonds_angstrom": {"C120–C252": 1.56, "C132–C252": 1.56, "C142–C252": 1.58, "N152–H253": 1.01}, "largest_move_of_a_host_atom_angstrom": {"within 5 Å": 0.45, "beyond": 0.14}, "hirshfeld_spins": {"C252": 0.47}, "hyperfine_couplings_MHz": [{"atom": "C252", "isotope": "C-13", "isotropic": 112.5, "principal_values": [46.6, 46.7, 244.2]}, {"atom": "Si121", "isotope": "Si-29", "isotropic": -74.6, "principal_values": [-83.4, -70.9, -69.5]}, {"atom": "Si123", "isotope": "Si-29", "isotropic": -65.0, "principal_values": [-73.0, -61.6, -60.5]}, {"atom": "Si109", "isotope": "Si-29", "isotropic": -59.3, "principal_values": [-66.5, -56.3, -55.0]}], "localised_orbitals": [{"eV": 1.38, "spin": "up", "filling": 1.0, "share_on_the_near_atoms": 0.8, "largest_shares": {"C252": 0.38, "C120": 0.07, "C132": 0.06, "C142": 0.06}}, {"eV": 3.39, "spin": "down", "filling": 0.0, "share_on_the_near_atoms": 0.64, "largest_shares": {"C252": 0.28, "Si121": 0.05}}], "included_correction_for_periodic_images_eV": 0.0}, {"charge": "−1", "net_spin_moment_mu_B": 0, "atoms": [{"atom": "C252", "bonds_angstrom": {"H253": 1.091, "C132": 1.608, "C120": 1.633, "C142": 1.637}, "bond_angles_degrees": [101.4, 101.5, 102.8, 114.7, 115.3, 117.6], "iao_charge": -0.16}, {"atom": "H253", "bonds_angstrom": {"C252": 1.091}, "iao_charge": 0.22}], "new_bonds_angstrom": {"C120–C252": 1.63, "C132–C252": 1.61, "C142–C252": 1.64, "C252–H253": 1.09}, "largest_move_of_a_host_atom_angstrom": {"within 5 Å": 0.63, "beyond": 0.19}, "localised_orbitals": [{"eV": 1.05, "spin": "both", "filling": 1.0, "share_on_the_near_atoms": 0.82, "largest_shares": {"N152": 0.38, "C252": 0.11, "H253": 0.1}}], "included_correction_for_periodic_images_eV": 0.08}], "hydrogen's_vibrations_in_r²SCAN": {"charge": "+1", "stretches_with_only_that_bond's_atoms_moving_per_cm": [{"bond": "N152–H253", "length_angstrom": 1.013, "with_H": {"harmonic": 3539, "anharmonic_fundamental": 3394}, "with_D": {"harmonic": 2586, "anharmonic_fundamental": 2508}}], "harmonic_modes_of_its_H_with_all_other_atoms_held_per_cm": [492, 1022, 3426], "their_zero_point_energy_eV": {"H": 0.306, "D": 0.217}}, "higher_forms_with_the_passivant": {"charge +1": {"r²SCAN": [{"eV_higher": 0.27, "net_spin_moment_mu_B": 0, "new_bonds_angstrom": {"C120–C252": 1.61, "C132–C252": 1.64, "C142–C252": 1.67, "N152–C252": 1.69, "N152–H253": 1.03}}, {"eV_higher": 0.44, "net_spin_moment_mu_B": 0, "new_bonds_angstrom": {"C120–C252": 1.63, "C132–C252": 1.66, "C142–C252": 1.72, "N152–C252": 1.58, "N160–H253": 1.03}}, {"eV_higher": 0.93, "net_spin_moment_mu_B": 0, "new_bonds_angstrom": {"C120–C252": 1.48, "C132–C252": 1.56, "C142–H253": 1.08, "N152–C252": 1.42}}, {"eV_higher": 1.09, "net_spin_moment_mu_B": 0, "new_bonds_angstrom": {"C120–C252": 1.49, "C132–H253": 1.08, "C142–C252": 1.58, "N152–C252": 1.41}}, {"eV_higher": 1.67, "net_spin_moment_mu_B": 0, "new_bonds_angstrom": {"C120–C252": 1.63, "C132–C252": 1.67, "C142–C252": 1.71, "N152–C252": 1.57, "O222–H253": 1.0}}, {"eV_higher": 2.01, "net_spin_moment_mu_B": 0, "new_bonds_angstrom": {"C120–C252": 1.63, "C132–C252": 1.65, "C142–C252": 1.71, "N152–C252": 1.61, "O243–H253": 0.99}}]}, "charge 0": {"r²SCAN": [{"eV_higher": 0.75, "net_spin_moment_mu_B": 1, "new_bonds_angstrom": {"C120–C252": 1.54, "C132–C252": 1.58, "C142–H253": 1.12, "N152–C252": 1.47}}, {"eV_higher": 0.93, "net_spin_moment_mu_B": 1, "new_bonds_angstrom": {"C120–C252": 1.55, "C132–H253": 1.1, "C142–C252": 1.6, "N152–C252": 1.48}}, {"eV_higher": 1.22, "net_spin_moment_mu_B": 1, "new_bonds_angstrom": {"C120–C252": 1.57, "C132–C252": 1.56, "C142–C252": 1.58, "N160–H253": 1.03}}, {"eV_higher": 2.71, "net_spin_moment_mu_B": 1, "new_bonds_angstrom": {"C120–C252": 1.57, "C132–C252": 1.56, "C142–C252": 1.58, "O222–H253": 1.0}}]}, "charge −1": {"r²SCAN": [{"eV_higher": 0.37, "net_spin_moment_mu_B": 0, "new_bonds_angstrom": {"C120–C252": 1.61, "C132–C252": 1.61, "C142–C252": 1.63, "N152–H253": 1.01}}, {"eV_higher": 0.77, "net_spin_moment_mu_B": 0, "new_bonds_angstrom": {"C120–C252": 1.59, "C132–C252": 1.63, "N152–C252": 1.52, "C252–H253": 1.08}}, {"eV_higher": 1.23, "net_spin_moment_mu_B": 0, "new_bonds_angstrom": {"C120–C252": 1.6, "C142–C252": 1.65, "N152–C252": 1.53, "C252–H253": 1.1}}]}}, "charges_tried_and_not_held_with_the_passivant": {"r²SCAN": {"+3": "a hole lay in the stack's own filled states, wholly or in part", "+2": "a hole lay in the stack's own filled states, wholly or in part", "−2": "an electron lay in the stack's own empty states, wholly or in part", "−3": "an electron lay in the stack's own empty states, wholly or in part"}}, "run_times": ["r²SCAN relaxation in our DFT code, 54 runs (251 to 252 atoms): 35 to 1,089 s each on 16 vCPUs (AMD EPYC, AMD EPYC 9755, Intel Xeon).", "search of the defect's forms with the learned potential PET-MAD, 6 runs (251 to 252 atoms): 213 to 831 s each on 16 vCPUs (AMD EPYC, Intel Xeon).", "r²SCAN single point with a search for lower states in our DFT code, 10 runs (251 to 252 atoms): 69 to 520 s each on 16 vCPUs (AMD EPYC, Intel Xeon, Intel Xeon 6975P-C).", "r²SCAN rough single points on the proposed forms in our DFT code, 20 runs (251 to 252 atoms): 49 to 204 s each on 16 vCPUs (AMD EPYC, AMD EPYC 9755, Intel Xeon, Intel Xeon 6975P-C).", "relaxations with a learned potential, and not DFT, 22 runs (251 to 252 atoms): 4 to 14 s each on one shared H100.", "HSE06 relaxation in our DFT code, 7 runs (251 atoms): 181 to 634 s each on 16 vCPUs (AMD EPYC, AMD EPYC 9755, Intel Xeon, Intel Xeon 6975P-C).", "HSE06 single point with a search for lower states in our DFT code, 4 runs (251 to 252 atoms): 25 to 33 s each on one H200.", "HSE06 single point with a search for lower states in our DFT code, 4 runs (251 atoms): 669 to 735 s each on 16 vCPUs (AMD EPYC).", "HISS single point with a search for lower states in our DFT code, 7 runs (251 to 252 atoms): 41 to 44 s each on one H100.", "HISS single point with a search for lower states in our DFT code (251 atoms): 45 s on one H200.", "TASK single point with a search for lower states in our DFT code, 7 runs (251 to 252 atoms): 10 to 12 s each on one H100.", "TASK single point with a search for lower states in our DFT code (251 atoms): 71 s on 16 vCPUs (AMD EPYC).", "r²SCAN relaxation in our DFT code, 37 runs (252 atoms): 10 to 30 s each on one H100.", "r²SCAN single point with a search for lower states in our DFT code, 3 runs (252 atoms): 10 to 18 s each on one H100.", "HSE06 relaxation in our DFT code, 5 runs (252 atoms): 12 to 20 s each on one H100.", "HSE06 single point with a search for lower states in our DFT code, 3 runs (252 atoms): 27 to 32 s each on one H100.", "r²SCAN displacements of hydrogen in our DFT code (252 atoms): 434 s on 16 vCPUs (AMD EPYC 9755).", "HSE06 relaxation in our DFT code, 4 runs (252 atoms): 14 to 22 s each on one H200."]}